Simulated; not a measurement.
{"formula": "YCuO2", "space_group": "R-3m", "property": "point defect", "of": {"defect": "Dy on Y's site"}, "method": {"name": "r²SCAN supercell at one k-point, searched from several starting structures in PBEsol, corrected for its size, and set against HSE06's band edges, with the 4f electrons of Dy held in the core, as many as Dy³⁺ has", "program": "VASP 6.6.1, with our DFT code for the band edges and the permittivity, and pydefect 0.10.1 for the correction", "known_error": "This sort of defect wasn't checked systematically, but donors' levels deeper than 0.1 eV were 0.4 eV from measured ones on average, and anion vacancies' 0.6 eV; any level at which the 4f shell of Dy gains or loses an electron is missing, and so is any charge that needs one; formation energies were 0.5 eV off for Schottky and Frenkel pairs, nearly all in halides, and a like calculation of neutral oxygen vacancies was 0.8 eV off."}, "notes": ["Charges from +2 to −2 were calculated, in a supercell of 64 atoms whose images lie 9.9 Å apart. There, at one mean-value k-point, away from Γ, VASP relaxed 13 defect structures with PBEsol, and then, with r²SCAN, the best at each charge that the defect held. A relaxation stops, often at its first step in the second functional, once it is predicted to gain under 4 meV more in the first or 8 meV in the second, and that gain is counted. One that runs out of steps may have up to 50 meV left. The size correction (after Kumagai and Oba) uses a static permittivity of 7.7 to 11.7 by axis.", "The 4f electrons of Dy are held in the core, so any band edge, level or trapping that they would bring is left out.", "The remaining notes are on the crystal's structure and ground state.", "r²SCAN binds monovalent Cu in oxides too weakly against divalent Cu and the metal, by about 0.1 eV for each Cu atom in our test against measurement. So it makes Cu₂O unstable against CuO and Cu, though the real one is stable.", "r²SCAN puts Cu's and Ag's filled d levels too high, so such a compound's gap is typically 0.8 to 1.5 eV too narrow, and can close."], "caution": "Some of these results are doubtful; see the notes after them.", "structure": {"cell": {"a": 3.533, "c": 17}, "sites": [["Y", "3a", 0, 0, 0], ["Cu", "3b", 0, 0, 0.5], ["O", "6c", 0, 0, 0.3936]], "relaxed_in": "r²SCAN", "starting_structure": "a calculated one from the Materials Project"}, "values": {"host_band_gap_eV": 3.92, "stable_charges": [0, -2], "transition_levels": [{"charges": "0/-2", "above_valence_band_eV": 3.34, "below_conduction_band_eV": 0.58}], "formation_energy_with_fermi_level_at_valence_band_top_eV": {"0": 0.09, "-1": 3.65, "-2": 6.76}, "formation_energy_with_fermi_level_in_mid_gap_eV": 0.09, "growth_for_these_energies": {"favours_the_defect": "most", "chemical_potentials_from_elements_at_0_K_eV": {"Dy": -7.47, "Y": -7.37}, "in_equilibrium_with": ["the phases into which the crystal would decompose, in its place", "elemental Cu", "solid CuO from the Materials Project", "solid DyY₁₅O₂₄ (structure by analogy)"]}, "capture_of_a_carrier": {"charge_before": -2, "captures": "hole", "zero_phonon_line_eV": 3.11, "relaxation_energy_eV": 0.77, "mean_phonon_energy_meV": 51, "huang_rhys_factor": 15.0, "classical_barrier_to_nonradiative_capture_eV": 1.77, "emission_peak_if_radiative_eV": 2.33, "emission_width_at_300_K_eV": 0.54}}, "ground_state": {"method": "r²SCAN", "program": "our DFT code", "energy_above_hull_meV_per_atom": 21, "magnetic_order": "none"}, "notes_on_the_results": {"notes": ["Aligned by the mean electrostatic potential, HSE06's valence-band top lies 0.73 eV below r²SCAN's, and its conduction-band bottom 0.23 eV above r²SCAN's, whose gap is 2.95 eV with the supercell's settings. Unless it is said below, a deep level stays put while those edges move, so its depth changes by that edge's shift.", "The level (0/−2) takes more than one electron at once (negative U), and there the charge −1 lies 0.23 eV higher.", "At a charge of 0, it has 6 O at 2.28 Å, where Y had 6 O at 2.28 Å. At a charge of −2, it has 6 O at 2.31 to 2.36 Å, where Y had 6 O at 2.28 Å, and lies 0.3 Å off the site. At a charge of +1 the defect has the localised hole. 69% of its orbital is on one Cu, with 17% in all on two O nearby. The Cu's 2 bonds to O, of 1.81 Å, shorten by 0.05 Å.", "These energies put the crystal 21 meV per atom above its competing phases of other formulas, which is within the functional's error, so it is taken as level with them, which narrows the chemical potentials' range or fixes them.", "At a charge of −2 the defect can capture a hole from the valence-band top, which frees 3.11 eV. The atoms then move, by 4.3 amu^½ Å in mass-weighted distance, and give 0.77 eV to phonons, so the emission peaks at 2.33 eV. Of that relaxation, 0.15 eV is the correction for the cell's size, mostly for the ions' polarisation beyond it. The motion and its forces are only those within the cell. By the forces that set off that motion, the phonons' mean energy is 51 meV, and so the Huang–Rhys factor is 15. That makes the band 0.47 eV wide at half its height in the cold, and 0.54 eV at 300 K. The two states' parabolas cross 1.8 eV up, which is the classical barrier to capture without light. Any error in HSE06's gap passes into these energies. This capture is at the level (−1/−2), 3.11 eV above the valence-band top and 0.81 eV below the conduction-band bottom. That isn't among the levels above, since the state at a charge of −1 misses being stable by 0.23 eV where it comes nearest. In that state, with one unpaired electron and 57% of the atoms' spin on three Cu, it has 6 O at 2.28 to 2.33 Å, where Y had 6 O at 2.28 Å. Stiff modes rule the phonons' mean energy, so the Huang–Rhys factor is a lower bound. This isn't the light of a transition within Dy's own d or f shells, which wasn't calculated. The hole is taken from its band's edge, though by this method it first traps itself in this crystal, by 0.17 eV, which would lower the zero-phonon line by as much. In our tests in GaN, this method's emission peaks were 0.15 to 0.9 eV too low.", "A hole traps itself beside it by 0.18 eV, and in the perfect crystal by 0.17 eV, so the defect hardly binds it, and the energy and levels at a charge of +1 aren't counted.", "These numbers aren't settled, and are only for information. With the Fermi level at the valence-band top, the formation energy came out at −0.09 eV at a charge of +1. A localised carrier's energy is from an orbital of the distorted cell without it, and moves with its band edge from r²SCAN to HSE06. Counted from the valence-band top, the runs put the level (+1/0) at 0.18 eV.", "O₂ is taken as no richer than at 1000 K and 1 bar, and all else is at 0 K. With the Fermi level less than 0.54 eV below the conduction-band bottom its energy is below zero, so it would form until it had pushed the Fermi level back.", "By this method, the last electron at a charge of −2 is bound hardly more deeply, if at all, than one that traps itself in the perfect crystal, which gains perhaps 0.69 eV with its self-interaction avoided. So it may belong or pass to the host, and that charge may not be stable. An electron that might trap itself beside it wasn't sought. Only the nearest neighbours are listed, so longer bonds may be left out. HSE06 often makes so wide a gap too narrow, by a few tenths of an eV or, in the widest, by over 2 eV, so levels may lie further from one edge or both than is given, and one just inside the true gap may be missed. The edges' error also passes into the formation energies of charged states, and of those with a shallow or localised carrier.", "Another form of this crystal is 1 meV per atom lower, so this one may be unstable to a distortion that this supercell can't hold."]}, "run_times": {"this_property": ["Our DFT code, r²SCAN single point (4 atoms, 196 k-points): 4 s on 4 vCPUs (AMD EPYC).", "Our DFT code, HSE06 single point with band energies, 2 runs (4 atoms, 196 k-points): 15 s (bands at 1 k-point) and 17 s (bands at 3 k-points) on 16 vCPUs (AMD EPYC).", "Our DFT code, r²SCAN single point with band energies (4 atoms, 320 k-points, bands at 4 k-points): 4 s on 4 vCPUs (AMD EPYC).", "Our DFT code, r²SCAN DFPT Γ-point phonons, permittivity and Born charges with their ground state (4 atoms, 256 k-points, further k-points of its own for the field's response): 19 s on 4 vCPUs (AMD EPYC).", "pydefect, finite-size charge corrections, 19 runs: 3 to 6 s each on 4 vCPUs (AMD EPYC), summing to 65 s.", "Its runs, timed or not, include those on the perfect crystal, and any on an element, but not those behind its hull of competing phases."]}}